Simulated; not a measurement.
{"formula": "Pd25Ge9", "space_group": "P-3", "property": "lattice thermal conductivity", "of": {"temperature_K": 600}, "method": {"name": "the phonons' Boltzmann equation with three-phonon, four-phonon and isotope scattering but none by electrons, and wave-like tunnelling between branches, on forces from r²SCAN", "program": "The DFT code, phono3py 4.13 and FourPhonon 1.3, with our own scripts for the force constants", "known_error": "In our tests near 300 K, some in PBEsol, crystals that were too anharmonic for this method or had imaginary modes came out at 0.3 to 4 times the measured value."}, "notes": ["In r²SCAN the crystal has no gap, or one of under 0.1 eV. Heat that electrons carry, which is most of a good metal's, is left out, and so is their scattering of phonons. In our test, InAs, InSb and black phosphorus, whose calculated gaps are under 0.1 eV, came within 13% of their measured conductivities. Cu, TiC and θ-TaN came within 15% of the lattice's part in published calculations that have that scattering, but W was 4 times as high. Al was about 2 to 3.5 times as high as published even without it. TiN, HfN, TaC and NbC, which were checked for their high values, were 4 to 9 times as high as published lattice parts.", "An element's sites are numbered in the order in which the structure lists them.", "The supercells' electrons are smeared by 0.2 eV, which weakens any anomaly that comes from the Fermi surface.", "Wavevectors q are in the reciprocal axes of the conventional cell."], "caution": "Some of these results are doubtful; see the notes after them.", "structure": {"cell": {"a": 7.418, "c": 10.612}, "sites": [["Pd", "1a", 0, 0, 0], ["Pd", "2c", 0, 0, 0.2511], ["Pd", "2d", "1/3", "2/3", 0.1061], ["Pd", "2d", "1/3", "2/3", 0.7445], ["Pd", "6g", 0.072, 0.3434, 0.5812], ["Pd", "6g", 0.0704, 0.6924, 0.9307], ["Pd", "6g", 0.0932, 0.4195, 0.3147], ["Ge", "1b", 0, 0, 0.5], ["Ge", "2d", "1/3", "2/3", 0.4812], ["Ge", "6g", 0.0081, 0.665, 0.1777]], "relaxed_in": "r²SCAN", "starting_structure": "a calculated one from the Materials Project"}, "values": {"conductivity_W_per_m_K": null}, "ground_state": {"method": "r²SCAN", "program": "dft", "energy_above_hull_meV_per_atom": 15, "magnetic_order": "none"}, "notes_on_the_results": {"notes": ["The conductivity isn't settled, since in displacements as large as thermal motion's at 600 K the cubic forces are 31.8% of the harmonic ones, and we trust force constants of the lattice at rest only up to 30%. The fitted force constants give no imaginary phonon.", "Its phonons' widths are on average 15.3% of their frequencies, counting none as over 100%, where we trust this perturbation theory only up to 8%. The solution itself came to 0.63 W/(m K), as a mean over directions. That and the figures below may be far off, and count as no values. In our tests, crystals that were too anharmonic mostly came out at 0.4 to 0.9 times their measured conductivities, but CuI at 4 times. The force constants were fitted to the forces in 48 randomly displaced supercells, without the long-range forces of Born charges, which need a gap.", "By direction, the solution came to 0.63 W/(m K) in the plane of a and b, and 0.62 along c.", "The heat capacity is 2.76 MJ/(m³ K). In displacements as large as classical thermal motion's, the cubic forces are 32% of the harmonic ones. The strongest bonds set that figure, which says little of a loosely held atom. Over all the modes, most of which carry little heat, the phonons' widths are on average 15.3% of their frequencies. Four-phonon collisions make 18% of the scattering of those that carry the heat.", "Half of the heat is carried by phonons below 34 cm⁻¹, and nine tenths below 129, in a spectrum that reaches 246 and whose widest gap runs from 228 to 246. Half is carried by free paths of over 1.5 nm, in modes that hold 0.76% of the heat capacity. Half is carried by phonons that are faster than 1.4 km/s, and half by those that live longer than 0.99 ps. These medians follow whichever modes still carry the heat, so more scattering can raise them.", "By frequency, in steps of 20 cm⁻¹ from zero, the shares of the heat are 14, 43, 13, 8, 6, 4, 4 and 3%, with 4% above 160. By branch, counted from the lowest at each wavevector, the first 6 carry 16, 27, 13, 2, 2 and 6%, and the other 96 together 34%.", "These are the 8 modes with the largest shares of the heat on this mesh of 125 wavevectors, each with its number of equivalent wavevectors, its frequency, speed and lifetime, and their joint share: branch 2 at q = (1/5, 0, 0), ×6, 21 cm⁻¹, 1.9 km/s, 3.4 ps, 8.1%; branch 1 at q = (1/5, 0, 0), ×6, 18 cm⁻¹, 1.7 km/s, 3.4 ps, 6.4%; branch 3 at q = (0, 0, 1/5), ×2, 28 cm⁻¹, 4.2 km/s, 2.9 ps, 6.2%; branch 2 at q = (0, 1/5, 1/5), ×6, 23 cm⁻¹, 1.8 km/s, 3.1 ps, 5.3%; branch 2 at q = (1/5, 0, 1/5), ×6, 21 cm⁻¹, 1.6 km/s, 2.9 ps, 3.8%; branch 2 at q = (0, 0, 1/5), ×2, 11 cm⁻¹, 1.8 km/s, 7.3 ps, 2.7%; branch 1 at q = (0, 0, 1/5), ×2, 11 cm⁻¹, 1.8 km/s, 7.3 ps, 2.7%; branch 6 at q = (1/5, 0, 0), ×6, 44 cm⁻¹, 2.4 km/s, 0.75 ps, 2.6%. The modes nearest Γ also stand for the longer waves that the mesh misses, so their shares, and those of the lowest frequencies, depend on the mesh. The four-phonon rates are sampled at random, so the lifetime and share of a mode that is scattered mostly that way can be far off.", "It would be 5% higher without four-phonon scattering, the same with one isotope of each element, and the same by relaxation times. Tunnelling between modes gives 80% of it, or 0.50 W/(m K), which is left out of the shares of the heat above. Our own correction for the longest sound waves, which phono3py's mesh samples poorly, gives 3% of the conductivity. In grains of 100 nm, whose walls scatter every phonon, it is 0.62 W/(m K), or 98% as much. That includes 0.50 W/(m K) of tunnelling, which was calculated again with the walls' scattering added to the modes' widths. Of the heat in those grains, tunnelling aside, half is carried below 35 cm⁻¹ and nine tenths below 131, and the lowest three branches carry 54%. Tunnelling isn't calculated again for the mean values without four-phonon scattering and with one isotope of each element, but is held at 0.50 W/(m K).", "By the fitted force constants, the lowest optical mode at Γ is 39 cm⁻¹, with 92% of its kinetic energy on Pd (31% on Pd6 and 25% on Pd1); and the lowest mode of the waves that double the cell, at L, is 17 cm⁻¹, with 97% of its kinetic energy on Pd (43% on Pd6 and 14% on Pd1). Under 40 cm⁻¹ the fit can be off by tens of cm⁻¹, and can hide a weak instability. A mode can be low because its atoms are heavy, so these shares needn't show which atom is held most loosely.", "At 600 K its phonons are strongly damped. Heat then also shifts their frequencies, which is left out, and can change the value by a third or more.", "A separate calculation of its harmonic spectrum, by frozen waves, found no imaginary mode at its own wavevectors."]}, "run_times": {"this_property": ["Drawing of randomly displaced supercells: 3 s on 4 vCPUs (AMD EPYC).", "r²SCAN single point, 52 runs: from 48 s (102 atoms, 2×2×2 k-mesh) to 5.0 min (170 atoms, 18 k-points) on 16 vCPUs, summing to 2.2 h.", "phono3py and FourPhonon, phonon Boltzmann transport with three-phonon scattering and randomly sampled four-phonon processes, after a fit of force constants to given forces (34 atoms, 125 three-phonon q-points): 5.8 min on 16 vCPUs (Intel Xeon).", "Together these used 36 vCPU-hours."]}}